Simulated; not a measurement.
{"formula": "BaRhO3", "space_group": "R-3m", "property": "electric field gradients and quadrupole couplings", "method": {"name": "r²SCAN", "program": "dft", "known_error": "In our tests on 74 crystals, none a known magnet or with a U, 83 quadrupole couplings lay typically 10% from the measured ones, but small ones can be far off, and in four salts with nearly degenerate d orbitals Fe's Mössbauer splittings were mostly 1.6 to 3 times too large."}, "notes": ["The gradients are for atoms at rest. Vzz is the tensor's principal value of largest size. A coupling is the size of eQVzz/h, for the isotope's tabulated quadrupole moment Q (Stone, IAEA, INDC(NDS)-0833, 2021). A site's number counts its element's sites in the structure's order.", "The gradients are those of the magnetic state, whose order, uneven filling of the orbitals or slight distortion can give a site a gradient or an asymmetry that the structure's symmetry forbids. Where it makes a site's atoms differ, the largest is given. An NQR line leaves out the hyperfine field of that order, which would split it.", "The remaining notes are on the crystal's structure and ground state.", "Without a U, r²SCAN can turn an insulating oxide or halide with moments into a metal.", "r²SCAN can give a metal moments that are too large, or that the real one lacks, and can choose the wrong order."], "caution": "The crystal's structure or ground state is in some doubt; see the notes after the results.", "values": {"sites": {"Ba1": {"Vzz_1e21_V_per_m2": 5.59, "asymmetry": 0.0, "isotope": "137Ba", "quadrupole_coupling_size_MHz": 31.9, "highest_NQR_line_MHz": 15.9}, "Ba2": {"Vzz_1e21_V_per_m2": 7.94, "asymmetry": 0.0, "isotope": "137Ba", "quadrupole_coupling_size_MHz": 45.3, "highest_NQR_line_MHz": 22.7}, "Rh1": {"Vzz_1e21_V_per_m2": 6.04, "asymmetry": 0.0}, "Rh2": {"Vzz_1e21_V_per_m2": 1.07, "asymmetry": 0.0}, "O1": {"Vzz_1e21_V_per_m2": 12.2, "asymmetry": 0.16, "Vzz_axis": "towards a neighbouring Rh", "isotope": "17O", "quadrupole_coupling_size_MHz": 7.56, "highest_NQR_line_MHz": 2.26}, "O2": {"Vzz_1e21_V_per_m2": -9.9, "asymmetry": 0.33, "Vzz_axis": "at right angles to c", "isotope": "17O", "quadrupole_coupling_size_MHz": 6.13, "highest_NQR_line_MHz": 1.8}}}, "structure": {"cell": {"a": 5.745, "c": 22.009}, "sites": [["Ba", "3a", 0, 0, 0], ["Ba", "6c", 0, 0, 0.2217], ["Rh", "3b", 0, 0, 0.5], ["Rh", "6c", 0, 0, 0.3828], ["O", "9e", 0.5, 0, 0], ["O", "18h", 0.1537, 0.8463, 0.5593]], "relaxed_in": "r²SCAN", "starting_structure": "a calculated one from the Alexandria database"}, "ground_state": {"method": "r²SCAN", "program": "dft", "energy_above_hull_meV_per_atom": 7, "magnetic_order": "ferromagnetic"}, "notes_on_the_results": {"notes": ["By Löwdin's projections, O1's p orbital along the axis of Vzz holds 1.46 electrons, and the two across it 1.74 each on average; O2's p orbital along the axis of Vzz holds 1.77 electrons, and the two across it 1.54 each on average. These counts move charge from anions to cations, so they compare only between sites with like neighbours, and to about 0.03 electron. In our tests such counts followed large changes of a gradient, but not always those of about 10%.", "At Ba1, Ba2, Rh1 and Rh2, a coarser mesh of k-points may change the gradient by up to a quarter, or by 0.04 × 10²¹ V/m² where it is small.", "The remaining notes are on the crystal's structure and ground state.", "The crystal lies 7 meV per atom above another structure of this formula, one from our own calculations in space group Pnma.", "The Rh ions lie on a symmetry axis and, by a rough count from the net moment, may have their d level partly filled, and no run started from a Jahn–Teller distortion that alternates from ion to ion. So r²SCAN could have missed a gap that needs such a distortion, or an order of the orbitals or charges.", "The ground state leaves out spin–orbit coupling, which is strong on Rh, and can change or remove the moments, and with them the order and any gap."]}, "run_times": {"this_property": ["r²SCAN single point with electric field gradients, 2 runs (15 atoms, spin-polarised): 34 s (500 k-points) and 68 s (1,323 k-points) on 16 vCPUs (Intel Xeon).", "r²SCAN single point (15 atoms, 784 k-points, spin-polarised): 47 s on 16 vCPUs (Intel Xeon).", "Together these used 40 vCPU-minutes."]}}